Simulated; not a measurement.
{"formula": "C8H20Ga2O2", "space_group": "P-1", "property": "relaxed structure and formation energy", "method": {"name": "r²SCAN+rVV10", "program": "dft", "known_error": "On molecular and organic crystals with hydrogen in our tests, none with a Hubbard U, it put 14 formation energies 0.1 eV per atom below their measured enthalpies, and made volumes 5% too small, on average. Its competing phases and elements may have used any of our builds. Put on one zero, their energies agreed within 0.13 meV per atom in nine of ten, but about one magnetic run in fifty ended in another state."}, "notes": ["The hull is built from a list of measured and predicted phases of these elements, in the same method. Most of those were relaxed by a learned potential and then loosely by DFT, which in a few left the potential's cell as it was.", "The formation energy leaves out zero-point energy, which matters with so much hydrogen.", "The cohesive energy is relative to free atoms, and not to free molecules.", "An organic compound can lie far above the hull and still keep, since its bonds change only over high barriers.", "The groups are judged by their atoms' distances, and leave out bonds to metals.", "A label such as Ga1 counts that element's sites, in the structure's order.", "Our list of phases has no other structure of this formula, so none was compared.", "In a crystal of molecules, the gap in r²SCAN+rVV10 was typically 35 to 45% narrower than by G₀W₀ in our tests."], "values": {"formation_energy_eV_per_atom": -0.226, "energy_above_hull_meV_per_atom": 200, "cohesive_energy_eV_per_atom": 3.98, "band_gap_eV": 4.94, "gap_is_direct": false, "least_direct_gap_eV": 5.03, "density_g_per_cm3": 1.62, "volume_Å3_per_atom": 9.24, "magnetic_order": "none", "covalent_groups_of_non_metals_per_formula_unit": {"CH3": 5, "C3H5O2": 1}, "dimensions_of_bonding": 0, "is_polar": false, "nearest_neighbours_Å": {"H–C": 1.08, "C–O": 1.41, "Ga–C": 1.95}, "neighbours": {"Ga1": "2 C at 1.95 Å and 2 O at 1.96 and 2.00 Å [GaC₂O₂, with angles of 79 to 132°]", "Ga2": "3 C (1 at 1.97 and 2 at 1.98 Å) and 1 O at 2.15 Å [GaC₃O, with angles of 96 to 119°]", "H1, H2, H3, H4, H5, H6, H7, H8, H9, H10, H11, H12, H13, H14, H15, H16, H17, H18, H19 and H20": "1 C at 1.08 to 1.10 Å", "C1": "1 H at 1.09 Å, 2 C at 1.45 and 1.50 Å and 1 O at 1.46 Å", "C2 and C5": "2 H at 1.08 to 1.10 Å (107 to 117° apart), 1 O at 1.41 to 1.47 Å and 1 C at 1.45 to 1.50 Å (O–C–C 60 to 110°)", "C3, C4, C6, C7 and C8": "3 H at 1.09 Å and 1 Ga at 1.95 to 1.98 Å", "O1": "1 C at 1.41 Å and 2 Ga at 1.96 and 2.00 Å", "O2": "2 C at 1.46 and 1.47 Å (60° apart) and 1 Ga at 2.15 Å"}, "shortest_distances_of_other_pairs_Å": {"Ga–Ga": 3.04}, "lowest_mixture_of_other_formulas": [{"formula": "CH4", "space_group": "I-43m", "share_of_atoms": 0.781, "formation_energy_eV_per_atom": -0.258, "structure_is_from": "the Materials Project"}, {"formula": "GaO", "space_group": "Pbca", "share_of_atoms": 0.125, "formation_energy_eV_per_atom": -1.797, "structure_is_from": "our own calculations"}, {"formula": "C", "share_of_atoms": 0.094}], "energy_above_that_mixture_meV_per_atom": 200}, "structure": {"cell": {"a": 7.284, "b": 7.592, "c": 11.999, "alpha": 87.04, "beta": 81.84, "gamma": 64.19}, "sites": [["Ga", "2i", 0.1572, 0.4922, 0.0736], ["Ga", "2i", 0.306, 0.1667, 0.3946], ["H", "2i", -0.0089, 0.1455, 0.5187], ["H", "2i", 0.0205, 0.8999, 0.7087], ["H", "2i", 0.0243, 0.348, 0.5613], ["H", "2i", 0.0893, 0.1704, 0.8437], ["H", "2i", 0.0962, 0.1133, 0.0835], ["H", "2i", 0.0937, 0.6993, 0.2487], ["H", "2i", 0.1656, 0.8072, 0.1272], ["H", "2i", 0.1751, 0.7958, 0.8918], ["H", "2i", 0.1733, 0.5844, 0.5988], ["H", "2i", 0.1891, 0.1095, 0.5987], ["H", "2i", 0.2028, 0.4459, 0.7317], ["H", "2i", 0.3304, 0.8681, 0.2854], ["H", "2i", 0.3552, 0.4851, 0.4068], ["H", "2i", 0.4184, 0.1758, -0.0266], ["H", "2i", 0.467, 0.1743, 0.1145], ["H", "2i", 0.4165, 0.7253, 0.5756], ["H", "2i", 0.4867, 0.2055, 0.6206], ["H", "2i", 0.559, 0.8985, 0.2496], ["H", "2i", 0.5108, 0.3416, 0.2885], ["H", "2i", 0.4595, 0.6846, -0.0113], ["C", "2i", 0.0406, 0.7652, 0.7529], ["C", "2i", 0.0457, 0.7662, 0.8775], ["C", "2i", 0.0725, 0.7313, 0.1606], ["C", "2i", 0.1061, 0.1965, 0.531], ["C", "2i", 0.1294, 0.5829, 0.6888], ["C", "2i", 0.4224, 0.2653, 0.0406], ["C", "2i", 0.44, 0.9073, 0.3188], ["C", "2i", 0.452, 0.335, 0.377], ["O", "2i", 0.0672, 0.5851, 0.9233], ["O", "2i", 0.0934, 0.3185, 0.2766]], "relaxed_in": "r²SCAN+rVV10", "before_relaxation": {"source": "a measured one from the Crystallography Open Database", "space_group": "P-1", "cell": {"a": 7.569, "b": 7.8, "c": 12.235, "alpha": 84.95, "beta": 79.45, "gamma": 63.93}, "sites": [["Ga", "2i", 0.1516, 0.4957, 0.0673], ["Ga", "2i", 0.2966, 0.1685, 0.39], ["H", "2i", 0.0176, 0.1425, 0.5174], ["H", "2i", 0.037, 0.8776, 0.7064], ["H", "2i", 0.0406, 0.3199, 0.5514], ["H", "2i", 0.0727, 0.1944, 0.8486], ["H", "2i", 0.0774, 0.1363, 0.0941], ["H", "2i", 0.0937, 0.6963, 0.2249], ["H", "2i", 0.1398, 0.7989, 0.1149], ["H", "2i", 0.1556, 0.7852, 0.8824], ["H", "2i", 0.1844, 0.5917, 0.6086], ["H", "2i", 0.1845, 0.114, 0.586], ["H", "2i", 0.2083, 0.4705, 0.7253], ["H", "2i", 0.3297, 0.875, 0.3082], ["H", "2i", 0.336, 0.4663, 0.3864], ["H", "2i", 0.398, 0.1765, 0.0074], ["H", "2i", 0.4635, 0.2359, 0.1067], ["H", "2i", 0.4712, 0.7026, 0.5808], ["H", "2i", 0.4732, 0.1709, 0.6466], ["H", "2i", 0.4895, 0.9355, 0.2391], ["H", "2i", 0.4983, 0.3304, 0.2944], ["H", "2i", 0.4994, 0.6848, 0.0132], ["C", "2i", 0.0421, 0.7628, 0.7482], ["C", "2i", 0.0448, 0.7619, 0.8706], ["C", "2i", 0.0674, 0.7287, 0.1502], ["C", "2i", 0.1111, 0.1888, 0.529], ["C", "2i", 0.1329, 0.587, 0.6869], ["C", "2i", 0.4113, 0.2783, 0.0384], ["C", "2i", 0.4275, 0.92, 0.3127], ["C", "2i", 0.4323, 0.3373, 0.3699], ["O", "2i", 0.0634, 0.5823, 0.9203], ["O", "2i", 0.0851, 0.3191, 0.2783]]}}, "measured": ["Measured at 150 K: a = 7.569 Å, b = 7.800 Å, c = 12.235 Å, α = 84.95°, β = 79.45° and γ = 63.93° (Inorganic Chemistry, 2001; COD 4320623). The relaxed volume is 7.3% smaller. In the measured cell, the relaxed fractional coordinates put every atom but H within 0.18 Å of its measured place, and every H within 0.52 Å. A measured place of H is often rough, above all where it was found with X-rays, which hardly see H and put it too near the atom that it is bonded to."], "notes_on_the_results": {"notes": ["DFT reaches this structure both by itself and after a learned potential has taken the relaxation's first steps. No distortion of lower symmetry was looked for, except any that an order of spins or orbitals brings, so the crystal may be unstable against one.", "Its volume ends 7% smaller than in the measured structure from which it began. The calculation leaves out thermal and zero-point expansion.", "The strongest bonds, judged by their lengths, form separate Ga₄H₄₀C₁₆O₄ groups, and the shortest contact between those is H–H at 2.20 Å. Between atoms other than H it is C–C at 3.35 Å.", "The formation energy is relative to α-Ga, H₂ molecules, graphite and O₂ molecules.", "No moments survive from a start with parallel spins.", "The band gap is indirect, from the zone-boundary point k = (0.5, 0, 0.5) to Γ. The least direct gap lies at Γ. Here k is in the reciprocal axes of the conventional cell."]}, "run_times": {"relaxation_and_ground_state": ["The learned potential PET-MAD, first guess at the structure, which DFT may not use (64 atoms): 61 s on 4 vCPUs (AMD EPYC).", "r²SCAN+rVV10 single point, 2 runs (64 atoms, 18 k-points, spin-polarised): 12 to 13 s each on 16 vCPUs (AMD EPYC).", "r²SCAN+rVV10 relaxation, 3 runs (64 atoms): from 16 s (75 k-points, 2 steps) to 35 s (12 k-points, 16 steps) on 16 vCPUs (AMD EPYC), summing to 81 s.", "r²SCAN+rVV10 single point with band energies, 2 runs (64 atoms, 18 k-points): 8 s (bands at 29 k-points) and 16 s (bands at 89 k-points) on 16 vCPUs (AMD EPYC).", "Together these used 39 vCPU-minutes."]}}